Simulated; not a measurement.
{"formula": "Bi2SnTe4", "space_group": "R-3m", "property": "surface energy and band edges", "of": {"face": "(0 0 0 1)", "termination": "Te, with Bi at 1.70 Å beneath it as cut"}, "method": {"name": "r²SCAN+rVV10 on a slab, with HSE06 for the band edges that are marked so", "program": "dft", "known_error": "In our tests on ten faces, ionisation energies were on average 0.4 eV off in HSE06 and 0.8 in r²SCAN, and up to 1.1 and 1.7 too low (MgO), and seven faces' affinities 0.3 and 0.4 eV off on average, and up to 0.9 and 1.2; the surface energy is untested."}, "notes": ["Layers, chains or molecules can stay where the learned potential left them, with forces under the limit, so the outer atoms' moves are unsure.", "The cut breaks no bond between nearest neighbours.", "The slab is bare and stoichiometric. A learned potential (PET-OMat) chose its cut and starting positions, from which r²SCAN+rVV10 relaxed it, with its middle held. A reconstruction may have been missed.", "The remaining notes are on the crystal's structure and ground state.", "Without spin–orbit coupling, the gap in r²SCAN+rVV10 of a compound of Pb, Bi or Po can be far wider than the real one, as it is in PbTe and Bi₂Te₃.", "With spin–orbit coupling a gap in r²SCAN+rVV10 is usually too narrow, so it needn't be nearer the real one than the gap without."], "caution": "Some of these results are doubtful; see the notes after them.", "values": {"surface_energy_J_per_m2": 0.16, "cleavage_energy_meV_per_A2": 19.4, "ionisation_energy_eV": 5.03, "electron_affinity_eV": 4.34, "ionisation_energy_hse06_eV": 5.12, "electron_affinity_hse06_eV": 4.29, "gap_at_face_eV": 0.7, "tensile_surface_stress_averaged_over_directions_N_per_m": 0.1, "outer_atoms_move_out_from_slab_middle_A": {"Te": -0.02}}, "structure": {"cell": {"a": 4.416, "c": 42.382}, "sites": [["Bi", "6c", 0, 0, 0.4253], ["Sn", "3a", 0, 0, 0], ["Te", "6c", 0, 0, 0.132], ["Te", "6c", 0, 0, 0.2897]], "relaxed_in": "r²SCAN+rVV10", "starting_structure": "a calculated one from the Materials Project", "slab": {"atoms": 14, "thickness_A": 28.3, "surface_cell": {"a": 4.42, "b": 4.42, "gamma": 120.0}}}, "ground_state": {"method": "r²SCAN+rVV10", "program": "dft", "energy_above_hull_meV_per_atom": 0, "magnetic_order": "none"}, "notes_on_the_results": {"notes": ["The values leave out spin–orbit coupling, which takes the crystal's gap from 0.70 to 0.00 eV, and can move both band edges. If it inverts the bands, the real face may have states that cross the gap.", "The remaining notes are on the crystal's structure and ground state.", "Learned potentials relaxed some other structures of this formula and put them higher, and DFT didn't calculate them, so one may still be lower."]}, "run_times": {"this_property": ["The learned potential PET-OMat, first guess at the structure, which DFT may not use (7 atoms): 11 s on 4 vCPUs (AMD EPYC).", "The learned potential PET-OMat, screening and relaxations of candidate slabs, 3 runs (at most 128 atoms): from 47 s (1 face) to 3.1 min (15 faces) on 16 vCPUs (AMD EPYC), summing to 4.7 min.", "r²SCAN+rVV10 relaxation in a fixed cell (7 atoms, 25 k-points, cell with vacuum, 4 steps): 8 s on 4 vCPUs (AMD EPYC).", "r²SCAN+rVV10 relaxation in a fixed cell, 7 runs (cell with vacuum): from 12 s (14 atoms, 25 k-points, 4 steps) to 3.0 min (84 atoms, 6 k-points, 7 steps) on 16 vCPUs (AMD EPYC), summing to 8.2 min.", "r²SCAN+rVV10 single point, 7 runs: from 7 s (7 atoms, 16 k-points, cell with vacuum) to 36 s (28 atoms, 4 k-points, cell with vacuum) on 4 vCPUs (AMD EPYC), summing to 2.1 min.", "r²SCAN+rVV10 single point, 9 runs: from 10 s (7 atoms, 154 k-points) to 2.3 min (84 atoms, 8 k-points, cell with vacuum) on 16 vCPUs (AMD EPYC), summing to 6.7 min.", "r²SCAN+rVV10 single point with band energies, 4 runs (cell with vacuum): from 10 s (14 atoms, 49 k-points, bands at 16 k-points) to 4.6 min (84 atoms, 8 k-points, bands at 17 k-points) on 16 vCPUs (AMD EPYC), summing to 8.4 min.", "r²SCAN+rVV10 single point with band energies (7 atoms, 100 k-points, bands at 1 k-point): 7 s on 4 vCPUs (AMD EPYC).", "HSE06 single point with band energies (7 atoms, 100 k-points, bands at 6 k-points): 28 s on 16 vCPUs (AMD EPYC).", "HSE06 single point, 4 runs (cell with vacuum): from 13 s (7 atoms, 16 k-points) to 2.7 min (56 atoms, 2 k-points) on 16 vCPUs (AMD EPYC), summing to 5.6 min.", "Together these used 9.3 vCPU-hours.", "These runs were for 4 cuts of its faces together."]}}